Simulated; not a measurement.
{"material": "amorphous Si₆₃B₂₂Zn₁₅ oxide", "nominal_atomic_percent": {"B": 8.03, "O": 63.5, "Si": 22.99, "Zn": 5.47}, "how_its_cells_were_made": "The learned potential PET-MAD-S 1.6 cooled 6 melts of about 100 atoms (starting temperature 4100 to 4500 K) at 110 to 120 K/ps, with its pressure corrected to DFT's, to 45% of their starting temperature, and then to 300 K in a few ps. VASP, in r²SCAN+rVV10 without spin, then relaxed each glass's atoms and volume at 0 K. Springs kept the hot anions from pairing. So fast a quench leaves more disorder than a real glass has, and the composition may really crystallise or unmix.", "cell": "Number 3 of 6. One cell's values scatter about the glass's.", "atoms_in_the_cell": {"B": 8, "O": 63, "Si": 23, "Zn": 5}, "structure": {"method": "A learned potential's quench, last relaxed in r²SCAN+rVV10 by our DFT code.", "cubic_cell_side_angstrom": 11.184, "positions_angstrom": {"B": [[0.89, 10.22, 6.07], [1.14, 8.13, 0.88], [8.59, 8.04, 6.45], [9.78, 1.45, 0.48], [4.52, 9.83, 6.17], [1.24, 1.91, 8.6], [1.95, 10.28, 1.87], [10.65, 3.86, 5.17]], "O": [[2.69, 4.71, 0.24], [1.81, 7.7, 7.95], [7.91, 4.49, 2.98], [9.94, 4.41, 6.28], [8.37, 9.2, 5.79], [10.51, 4.39, 3.96], [4.91, 0.1, 2.83], [5.68, 7.05, 7.99], [1.99, 10.97, 0.67], [9.3, 2.73, 1.0], [8.04, 2.48, 4.52], [2.1, 7.32, 0.36], [0.15, 2.72, 5.5], [9.17, 6.82, 10.17], [0.98, 0.16, 5.32], [7.85, 4.86, 0.44], [3.53, 1.84, 4.26], [5.12, 3.64, 0.53], [3.7, 9.26, 7.09], [1.9, 2.73, 7.8], [1.81, 1.41, 9.76], [4.46, 6.08, 1.48], [9.34, 6.53, 1.64], [5.86, 9.5, 6.34], [5.82, 4.8, 9.47], [4.97, 8.57, 2.41], [8.32, 5.48, 7.93], [6.83, 6.69, 2.24], [4.07, 10.62, 5.17], [5.99, 7.89, 0.1], [5.61, 3.52, 4.07], [6.54, 10.26, 1.16], [9.66, 0.74, 5.54], [4.02, 4.99, 7.58], [1.49, 9.01, 1.88], [11.11, 1.49, 8.26], [7.33, 4.81, 5.53], [8.49, 8.78, 0.43], [0.16, 10.6, 9.83], [7.1, 0.41, 5.72], [10.62, 6.65, 7.97], [3.21, 6.94, 5.86], [8.18, 2.33, 7.19], [3.49, 3.87, 2.59], [9.09, 10.96, 8.28], [8.46, 8.05, 7.85], [7.26, 2.72, 10.39], [11.05, 8.06, 0.43], [4.95, 2.3, 9.35], [0.24, 10.18, 7.27], [6.82, 9.86, 9.74], [1.54, 9.07, 5.66], [8.92, 0.57, 0.04], [6.82, 9.77, 3.8], [1.25, 5.71, 9.56], [3.78, 6.44, 9.76], [9.64, 3.77, 9.8], [8.87, 6.89, 5.78], [3.32, 4.32, 5.17], [11.14, 1.39, 0.45], [1.49, 5.34, 6.9], [10.9, 1.37, 3.25], [2.41, 10.84, 3.03]], "Si": [[0.98, 6.31, 8.09], [3.02, 5.38, 6.33], [7.99, 5.64, 1.86], [7.18, 3.82, 4.26], [4.0, 3.37, 4.03], [7.09, 10.05, 5.35], [0.97, 0.45, 10.8], [8.28, 1.52, 5.84], [8.56, 3.58, 10.93], [5.5, 7.29, 1.55], [2.53, 8.23, 6.61], [5.77, 3.36, 10.22], [3.65, 0.28, 3.83], [2.45, 6.07, 10.58], [9.14, 6.71, 8.59], [6.98, 9.2, 0.03], [4.9, 5.89, 8.71], [3.98, 4.54, 1.22], [10.66, 11.05, 8.4], [11.04, 1.25, 4.83], [5.8, 9.98, 2.56], [9.54, 7.56, 0.39], [8.61, 5.36, 6.33]], "Zn": [[9.66, 3.02, 8.08], [7.97, 0.32, 9.66], [3.57, 2.9, 8.41], [10.24, 3.03, 2.71], [6.41, 8.7, 8.29]]}}, "density": {"method": "The volume that VASP's r²SCAN+rVV10 gave after the learned potential's quench.", "known_error": "It was 4% from the measured density (root mean square) in 45 oxide glasses and dense films.", "g_per_cm3": 2.45}, "thermal_conductivity": {"method": "Calculated by the harmonic theory of Allen and Feldman, in r²SCAN+rVV10 without spin, by our plane-wave PAW DFT code. That relaxed the cell's atoms again at its volume, to 0.003 eV/Å, and found its force constants by perturbation theory, at 500 eV and Γ. They were interpolated to 4×4×4 wavevectors, with the long-ranged forces of the Born charges. A mode's diffusivity sums its couplings to the others by the heat flux, and we gave that sum's delta function a Gaussian's standard deviation of 1.6 meV, which is four spacings of the lower half of the modes. The modes have Bose–Einstein statistics, and the structure is frozen at every temperature. Anharmonicity, the long free paths of sound waves, any electrons' heat and a film's interfaces are left out.", "known_error": "It usually reads low, and it failed its check on films. For about 55 bulk oxide glasses at room temperature, it gave a median 0.8 of the measured value, and 0.65 to 1.1 for eight in ten. About a quarter of those were measured as diffusivities, which we multiplied by our own heat capacities. For 19 oxide and nitride films the median was 0.8 too, but that range was 0.5 to 1.6, and it predicted the changes between one laboratory's films no better than assuming none. In–Zn and In–Ga–Zn oxides read 0.45 to 0.75, and no oxide of Hf or Zr could be checked. Other temperatures are nearly unchecked, and the cold values can be much lower still, as Si₃N₄'s was at 100 K.", "cautions": ["Some of these results are doubtful; see the notes after them."], "at_300_k_w_per_m_k": 0.685, "along_x_y_and_z_at_300_k_w_per_m_k": [0.609, 0.713, 0.734], "by_temperature_w_per_m_k": {"100 K": 0.364, "150 K": 0.484, "200 K": 0.571, "250 K": 0.635, "300 K": 0.685, "400 K": 0.756, "500 K": 0.802, "600 K": 0.832}, "notes_on_the_results": {"cautions": ["In this cell, some interpolated modes away from Γ are imaginary, and are left out."]}}, "dielectric_response": {"method": "Perturbation theory in r²SCAN+rVV10 by our DFT code, on a shifted 2×2×2 mesh, with the ions' part from the harmonic modes at Γ. One soft mode can dominate that part in a cell.", "known_error": "These weren't themselves checked against measurements. In 356 oxide cells both constants were a median 2% above those of a method in VASP, whose static constant erred by about 25% against measured oxides. That one was 1.6 to 1.8 times too high for five of nine films with much La or Zr, and only 0.4 to 0.6 of the four highest measured constants, those of Nb₂O₅, SrTa₂O₆, LaLuO₃ and a bismuth borate.", "electronic_dielectric_constant": 2.26, "static_dielectric_constant": 5.08, "mean_born_charges_e": {"B": 2.2, "O": -1.6, "Si": 3.19, "Zn": 1.92}}, "run_times": ["r²SCAN+rVV10 relaxation, perturbation theory with a field and Allen–Feldman sums in our DFT code (99 atoms): 433 s on 16 vCPUs (AMD EPYC)."]}